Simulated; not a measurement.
{"formula": "Ca2GeBr6", "space_group": "P-31m", "property": "band gap", "method": {"name": "HSE06, without phonons or spin–orbit coupling, but for the values that name the coupling", "program": "dft"}, "structure": {"cell": {"a": 7.189, "c": 6.266}, "sites": [["Ca", "2c", "1/3", "2/3", 0], ["Ge", "1a", 0, 0, 0], ["Br", "6k", 0.3263, 0, 0.2505]], "relaxed_in": "r²SCAN+rVV10", "starting_structure": "a calculated one from the Alexandria database"}, "values": {"band_gap_eV": 4.23, "gap_type": "direct", "valence_top_at": "A", "conduction_bottom_at": "A", "least_direct_gap_eV": 4.23, "band_gap_with_spin_orbit_eV": 4.2}, "ground_state": {"method": "r²SCAN+rVV10", "program": "dft", "energy_above_hull_meV_per_atom": 6, "band_gap_eV": 3.68, "magnetic_order": "none"}, "notes_on_the_results": {"notes": ["The gap with spin–orbit coupling is HSE06's, less the 0.03 eV that the coupling takes from the gap in r²SCAN on this structure."], "on_the_method": {"known_error": "In our tests on ten ionic halides to which it gave 4 to 6 eV, HSE06 was 1.1 to 2.6 eV narrower than the measured band gap."}}, "run_times": {"this_property": ["HSE06 single point with band energies (9 atoms, 3×3×3 k-mesh, bands at 4 k-points): 20 s on 16 vCPUs (Intel Xeon).", "r²SCAN single point, 2 runs (9 atoms): 8 s (4×4×4 k-mesh) and 10 s (150 k-points) on 4 vCPUs (Intel Xeon).", "r²SCAN single point with band energies, 2 runs (9 atoms, 4×4×4 k-mesh): 12 s (bands at 11 k-points) and 25 s (bands at 48 k-points) on 4 vCPUs (Intel Xeon).", "r²SCAN+SOC single point with band energies (9 atoms, 4×4×4 k-mesh, with a search for the band edges over many further k-points): 8 s on 16 vCPUs (Intel Xeon).", "Together these used 11 vCPU-minutes.", "Of these, the runs added for a study of the band edges with spin–orbit coupling (methods run: r²SCAN, r²SCAN+SOC) used 5.8 vCPU-minutes.", "A calculation may also rest on runs that weren't added for it."]}}